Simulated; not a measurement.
{"material": "amorphous Sc₂O₃", "defect": "Nb in place of Sc", "method": "These results are calculated by density functional theory, in the hybrid HSE06 unless a key names another functional. The film is modelled by 6 periodic cells, with no surface, which were chosen from 11 for a low energy and a wide gap. First the learned potential PET-MAD-S 1.6 quenched them from the melt at about 300 K/ps, with springs to keep hot anions from pairing. r²SCAN then aged each by keeping whichever of over 100 local disturbances lowered it, and r²SCAN+rVV10 relaxed it to zero stress. Plain r²SCAN then relaxed its atoms once more. Each site is a random Sc atom of a cell. The film only relaxes about the defect, and isn't melted or annealed with it, so an impurity that was there during growth may be bonded otherwise. Our plane-wave PAW DFT code relaxed each charge at fixed volume and spin, first in r²SCAN (500 eV) from distorted starts and from the neighbouring charges' structures, and then in HSE06 (450 eV) from the best of those, at Γ. Spin–orbit coupling and zero-point motion are left out. Charged cells have Kumagai and Oba's correction, and vertical levels that of Gake et al., both in our own code, with the film's dielectric constants from perturbation theory in r²SCAN, at Γ in one to three of its cells. A carrier that is trapped away from the defect gets a point charge of its own, even in a neutral cell. With a distant carrier the correction is rough, and can be off by more than the error stated below.", "known_error": "In our tests, mostly on vacancies, H and main-group guests in oxides and nitrides, a site's thermodynamic level in HSE06 moved by 0.05 eV in VASP at the same structures (root mean square), by 0.2 in a cell four times as large, and by 0.2 with 60% more starts, which moved a mean of six sites by 0.1. Most hardly moved, and a few by 1 eV or more. Those starts moved HSE06's vertical levels by 0.4 eV, and formation energies in both HSE06 and r²SCAN by 0.2, apart from two sites in Si₃N₄. Where we compared them, HSE06's gaps of such cells lay from about 1.5 eV under measured ones (SiO₂ and AlN) to about 1 over (Nb₂O₅), so whether a level near an edge is in a real film's gap isn't settled.", "check_against_measurements": "In HSE06, eleven vertical levels in amorphous oxides were 0.9 eV from measured absorption, photoemission and detrapping energies (root mean square), which misses our bar of 0.6, though an absorption also has the attraction that these leave out. The error in a change was 1.2 eV, against 2.1 for predicting none. HSE06's thermodynamic levels in two silicate glasses failed against redox potentials in melts: under 80% of pairs were in order, and changes were worse than predicting none. A melt compensates each charge and these cells don't, and the errors follow the defect's charge, by about 1 eV for each unit.", "definitions": "A level is the Fermi level at which two relaxed charges are equal in energy, whatever barrier lies between them. A vertical level keeps the atoms of its first charge, and has no attraction between electron and hole. Each method's edges are its own highest filled and lowest empty levels of the same cell with nothing added. They can be tail states, and they and the film's own traps can lie on the miscoordinated atoms that a fast quench leaves. U is the level at which a charge gains an electron less that at which it loses one. It is given only at sites where every carrier is on or beside the defect, and the spin on the Nb changes in both steps with no bond between anions made or broken, so its mean needn't be the difference of the mean levels. A carrier counts as spread if under about half of it lies in a sphere of 15 atoms' volume. So small a cell can't hold a shallow, hydrogen-like state. A state with no unpaired electron is spin-restricted. Each method has its own state of each charge, which is the lowest that it found, except that one with a spread carrier has to be 0.7 eV lower to count, and one with a carrier trapped elsewhere 0.5 eV. Charges that weren't tried can be lower, as the film itself can trap further carriers. A bond is any contact within 0.45 Å of the covalent radii's sum that no third atom bridges at over 80°. But two cations, or two anions, that have two N or O neighbours in common count as bonded only if they share a filled orbital near the gap. Formation energies have the Fermi level at the method's own valence edge, and exchange atoms with bcc Nb and hcp Sc. They leave out what the glass itself gained, where undoing the defect shows a gain. If the Nb held all the change, its formal valence would be the charge plus 3.", "charges_tried": ["+2", "+1", "0", "−1"], "sites": 6, "levels": [{"charges": "+2/+1", "above_valence_edge_in_hse06_ev": {"mean": 3.6, "standard_deviation": 0.13, "sites": 6}, "below_conduction_edge_in_hse06_ev": {"mean": 1.89, "standard_deviation": 0.13, "sites": 6}, "above_valence_edge_by_site_in_hse06_ev": [3.8, 3.63, 3.42, 3.57, 3.63, 3.53], "above_valence_edge_in_r2scan_ev": {"mean": 2.91, "standard_deviation": 0.13, "sites": 6}}, {"charges": "+1/0", "above_valence_edge_in_hse06_ev": {"mean": 4.22, "standard_deviation": 0.14, "sites": 6}, "below_conduction_edge_in_hse06_ev": {"mean": 1.27, "standard_deviation": 0.11, "sites": 6}, "above_valence_edge_by_site_in_hse06_ev": [4.26, 4.26, 4.02, 4.43, 4.13, 4.21], "above_valence_edge_in_r2scan_ev": {"mean": 3.43, "standard_deviation": 0.15, "sites": 6}}, {"charges": "0/−1", "above_valence_edge_in_hse06_ev": {"mean": 4.69, "standard_deviation": 0.13, "sites": 6}, "below_conduction_edge_in_hse06_ev": {"mean": 0.8, "standard_deviation": 0.16, "sites": 6}, "above_valence_edge_by_site_in_hse06_ev": [4.81, 4.65, 4.71, 4.86, 4.52, 4.58], "above_valence_edge_where_all_carriers_are_on_or_beside_the_defect_in_hse06_ev": {"mean": 4.68, "standard_deviation": 0.15, "sites": 5}, "above_valence_edge_in_r2scan_ev": {"mean": 3.82, "standard_deviation": 0.15, "sites": 6}, "notes_on_hse06": ["At 1 of the 6 sites a carrier lies mainly on the film's atoms beyond the defect's first neighbours at charge −1, in a trap that the film has anyway or that the defect made."]}], "vertical_levels": [{"from_charge": "+2", "to_charge": "+1", "above_valence_edge_in_hse06_ev": {"mean": 4.66, "standard_deviation": 0.14, "sites": 6}, "below_conduction_edge_in_hse06_ev": {"mean": 0.82, "standard_deviation": 0.13, "sites": 6}, "above_valence_edge_by_site_in_hse06_ev": [4.88, 4.69, 4.46, 4.65, 4.7, 4.58]}, {"from_charge": "+1", "to_charge": "+2", "above_valence_edge_in_hse06_ev": {"mean": 2.47, "standard_deviation": 0.1, "sites": 6}, "below_conduction_edge_in_hse06_ev": {"mean": 3.02, "standard_deviation": 0.1, "sites": 6}, "above_valence_edge_by_site_in_hse06_ev": [2.65, 2.5, 2.35, 2.45, 2.42, 2.44]}, {"from_charge": "+1", "to_charge": "0", "above_valence_edge_in_hse06_ev": {"mean": 5.21, "standard_deviation": 0.07, "sites": 5}, "below_conduction_edge_in_hse06_ev": {"mean": 0.26, "standard_deviation": 0.14, "sites": 5}, "above_valence_edge_by_site_in_hse06_ev": [5.29, 5.23, 5.11, null, 5.27, 5.18], "notes_on_hse06": ["At 1 of the 6 sites there is no value, as a carrier lay away from the defect, the orbital nearest the gap wasn't the defect's, the changed state wasn't found on it, or a calculation failed. The mean leaves such sites out."]}, {"from_charge": "0", "to_charge": "+1", "above_valence_edge_in_hse06_ev": {"mean": 3.07, "standard_deviation": 0.19, "sites": 6}, "below_conduction_edge_in_hse06_ev": {"mean": 2.42, "standard_deviation": 0.11, "sites": 6}, "above_valence_edge_by_site_in_hse06_ev": [3.14, 3.2, 2.9, 3.26, 2.76, 3.16]}, {"from_charge": "−1", "to_charge": "0", "above_valence_edge_in_hse06_ev": {"mean": 3.73, "standard_deviation": 0.12, "sites": 3}, "below_conduction_edge_in_hse06_ev": {"mean": 1.86, "standard_deviation": 0.19, "sites": 3}, "above_valence_edge_by_site_in_hse06_ev": [3.67, 3.66, null, 3.87, null, null], "notes_on_hse06": ["At 3 of the 6 sites there is no value, as a carrier lay away from the defect, the orbital nearest the gap wasn't the defect's, the changed state wasn't found on it, or a calculation failed. The mean leaves such sites out."]}], "u_by_charge_in_hse06_ev": {"+1": {"mean": 0.62, "standard_deviation": 0.14, "sites": 6}, "0": {"mean": 0.43, "standard_deviation": 0.07, "sites": 5}}, "states_in_hse06": [{"charge": "+2", "sites_where_it_is_the_lowest_of_the_charges_tried_somewhere_in_the_gap": 6, "sites_by_unpaired_electrons": {"0": 6}, "bonds_of_the_added_Nb": {"O": {"mean_number": 6.0, "mean_length_angstrom": 2.0}}, "formation_energy_in_r2scan_ev": {"mean": -2.27, "standard_deviation": 0.24, "sites": 6}}, {"charge": "+1", "sites_by_where_its_carriers_lie": {"on or beside the defect": 6}, "sites_where_it_is_the_lowest_of_the_charges_tried_somewhere_in_the_gap": 6, "sites_by_unpaired_electrons": {"1": 6}, "sites_by_element_with_most_spin": {"Nb": 6}, "spin_on_the_added_Nb_where_the_state_has_unpaired_electrons": {"mean": 0.72, "standard_deviation": 0.04, "sites": 6}, "bonds_of_the_added_Nb": {"O": {"mean_number": 6.0, "mean_length_angstrom": 2.07}}, "formation_energy_in_r2scan_ev": {"mean": 0.64, "standard_deviation": 0.21, "sites": 6}}, {"charge": "0", "sites_by_where_its_carriers_lie": {"on or beside the defect": 6}, "sites_where_it_is_the_lowest_of_the_charges_tried_somewhere_in_the_gap": 6, "sites_by_unpaired_electrons": {"2": 6}, "sites_by_element_with_most_spin": {"Nb": 6}, "spin_on_the_added_Nb_where_the_state_has_unpaired_electrons": {"mean": 1.37, "standard_deviation": 0.08, "sites": 6}, "bonds_of_the_added_Nb": {"O": {"mean_number": 5.8, "mean_length_angstrom": 2.13}}, "formation_energy_in_r2scan_ev": {"mean": 4.06, "standard_deviation": 0.13, "sites": 6}}, {"charge": "−1", "sites_by_where_its_carriers_lie": {"on or beside the defect": 5, "some trapped elsewhere in the film": 1}, "sites_where_it_is_the_lowest_of_the_charges_tried_somewhere_in_the_gap": 6, "sites_by_unpaired_electrons": {"1": 5, "3": 1}, "sites_by_element_with_most_spin": {"Nb": 6}, "the_guests_spin_and_bonds_are_of": "the 5 of these sites with no carrier elsewhere", "spin_on_the_added_Nb_where_the_state_has_unpaired_electrons": {"mean": 1.03, "standard_deviation": 0.45, "sites": 5}, "bonds_of_the_added_Nb": {"O": {"mean_number": 5.8, "mean_length_angstrom": 2.14}, "Sc": {"mean_number": 0.4, "mean_length_angstrom": 3.27}}, "formation_energy_in_r2scan_ev": {"mean": 7.88, "standard_deviation": 0.21, "sites": 6}}], "film": {"cells": 6, "atoms_in_a_cell": {"O": 63, "Sc": 42}, "atoms_of_all_its_cells_by_number_of_bonds_in_r2scan": {"O": {"3": 54, "4": 289, "5": 35}, "Sc": {"5": 50, "6": 171, "7": 31}}, "density_in_r2scan_rvv10_g_per_cm3": 3.82, "static_dielectric_constant_in_r2scan": 20.23, "electronic_dielectric_constant_in_r2scan": 4.37, "gap_in_hse06_ev": 5.48, "gap_in_r2scan_ev": 4.2, "cells_found_to_trap_one_hole_stably_with_nothing_added_in_hse06": "6 of 6", "level_of_that_hole_above_valence_edge_in_hse06_ev": {"mean": 0.9, "standard_deviation": 0.07, "sites": 6}, "cells_found_to_trap_one_electron_stably_with_nothing_added_in_hse06": "6 of 6", "level_of_that_electron_above_valence_edge_in_hse06_ev": {"mean": 4.99, "standard_deviation": 0.14, "sites": 6}}, "run_times": ["a batch of r²SCAN relaxations in our DFT code, 85 runs (105 atoms): 13 to 600 s each on 16 vCPUs (AMD EPYC).", "a batch of HSE06 relaxations in our DFT code, 40 runs (105 atoms): 30 to 1,087 s each on 16 vCPUs (AMD EPYC).", "a batch of HSE06 single points in our DFT code, 6 runs (105 atoms): 306 to 618 s each on 16 vCPUs (AMD EPYC)."]}